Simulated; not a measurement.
{"formula": "La4AuIn3", "space_group": "P4/mmm", "property": "optical response and colour of a metal", "method": {"name": "r²SCAN", "program": "dft", "known_error": "In our tests on 21 metals, its reflectance near 633 nm missed the measured one by 4 percentage points in the median, but by 19 to 28 in copper, TiN and AuAl₂, and in an earlier test by 38 in VN."}, "notes": ["The spectrum is that of independent particles, without local fields or spin–orbit coupling. The free electrons' damping isn't calculated, but taken as 0.1 eV. The transitions between bands are smeared by 0.1 eV, and their lifetimes, which would smooth peaks and dips, are left out.", "A reflectance is a flat surface's at normal incidence, and the colour is that of its mirror reflection in daylight. They and ε are means over polarisations. The film is free-standing and has that mean ε, and the sunlight is AM1.5G. The sphere is far smaller than the wavelength, and a value for a range is a mean over photon energy. The dip is the lowest clear local minimum from 390 to 750 nm, and its place is only rough.", "These are the figures of the magnetic order that is given, and can change much with that order. The plasma energy and colour can be far off if the moments are false. r²SCAN misplaces the f levels of La, so the transitions from or to them are unreliable.", "The lowest plasmon is taken as the first energy at which ε₁ rises through zero with an ε₂ under 2, or under 5 if that zero is sharp. The strongest peak of energy loss can lie far higher. Over 8 eV ε₁ often grazes zero, so the plasmon can be many eV wide, and another zero could have counted. Its energy hasn't been tested against measurement."], "caution": "The crystal's structure or ground state is in some doubt; see the notes after the results.", "values": {"unscreened_plasma_energy_of_free_electrons_eV": 3.54, "least_unscreened_plasma_energy_over_polarisations_eV": 3.45, "polarisation_of_plasmon_and_onset": "none, as they are those of the mean ε", "lowest_plasmon_eV": 11.54, "interband_onset_eV": null, "reflectance_percent": {"450 nm": 57, "550 nm": 62, "633 nm": 61, "650 nm": 60}, "permittivity_at_633_nm": {"ε1": -5.4, "ε2": 25}, "dip_in_reflectance": {"wavelength_nm": 740, "reflectance_percent": 57}, "interband_ε2": {"0.5 eV": 45, "0.75 eV": 43, "1 eV": 37, "1.25 eV": 30, "1.5 eV": 24, "2 eV": 24, "3 eV": 8.7, "5 eV": 7.1}, "plasmonic_quality_−ε1/ε2_at_633_nm": 0.22, "colour_CIELAB": {"L*": 83, "a*": -1, "b*": 4, "C*": 4}, "sunlight_absorbed_by_an_opaque_piece_percent": 40, "daylight_through_a_10_nm_film_percent": 24, "width_of_hyperbolic_range_eV": 0.0, "absorption_of_a_small_sphere_in_water_um2_per_um3": {"400 to 700 nm": 20, "700 to 1350 nm": 5.3}, "mean_interband_ε2_from_800_to_2500_nm": 36}, "structure": {"cell": {"a": 3.749, "c": 17}, "sites": [["La", "2g", 0, 0, 0.1111], ["La", "2g", 0, 0, 0.3702], ["Au", "1c", 0.5, 0.5, 0], ["In", "1d", 0.5, 0.5, 0.5], ["In", "2h", 0.5, 0.5, 0.2403]], "relaxed_in": "r²SCAN", "starting_structure": "a calculated one from the Alexandria database"}, "ground_state": {"method": "r²SCAN", "program": "dft", "energy_above_hull_meV_per_atom": 37, "magnetic_order": "ferromagnetic", "kind_of_order_is_decided_in_this_method": false}, "notes_on_the_results": {"notes": ["The free electrons' plasma energy is 3.54 eV (3.5 across c and 3.7 along c). The mean ε₁ first rises through zero at 4.26 eV, but with an ε₂ of 5.7 that is too damped to count as a plasmon. The lowest zero that is sharp, or has little loss, is the plasmon at 11.54 eV.", "Up to 8 eV, the mean ε₂ of the transitions between bands has a local peak of 8.0 at 4.7 eV. It is already over 1 at 0.3 eV, the lowest energy that is looked at, so no onset is given. A clear window, in which it stays under 1 just above the plasmon, is looked for only where the plasmon lies under 5 eV.", "Between 0.5 and 5 eV, a small sphere of it in water absorbs with its most prominent peak at 4.15 eV, where its cross-section for each volume is 60 μm² per μm³ and ε is −1.8 + 6.5i for the polarisation that absorbs most. The sphere's plasmon needs ε₁ near −3.5 and a small ε₂.", "From 4.02 eV to 5.31 eV, ε₁ is negative for one polarisation and positive for another, and that is the widest of several such stretches. But to count as hyperbolic it has to be larger in size than ε₂ in both, and no such range is 0.05 eV wide. Within that stretch it comes nearest at 4.84 eV, where ε is −2.5 + 7.8i across c and 1.7 + 7.2i along c.", "The remaining notes are on the crystal's structure and ground state.", "The magnetic order is undecided, since the lowest states are too close to rank with confidence. DFT often gives a metal weak moments that the real one lacks, so this one's may not be real.", "The moments vanish in a run with spin–orbit coupling, so the magnetic order that is given may exist only without it."]}, "run_times": {"this_property": ["r²SCAN single point with independent-particle optics (8 atoms, 507 k-points, 167 bands, k·p interpolation between the k-points, spin-polarised): 97 s on 16 vCPUs (AMD EPYC)."]}}